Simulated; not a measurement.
{"material": "amorphous Ge₃₆Si₃₁Te₃₃", "family": "selector and phase-change alloys", "design": {"base": "Te", "second": "Ge", "second_percent": 36, "third": "Si", "third_percent": 31, "fourth": null, "fourth_percent": 0}, "nominal_atomic_percent": {"Ge": 36.0, "Si": 31.0, "Te": 33.0}, "method": "One cell of this glass, which learned potentials quenched from the melt and DFT then relaxed. One cell's values scatter about the glass's. The melts were cooled under a load, which was chosen to bring six trial glasses near their measured densities. So fast a quench leaves more disorder than a real glass has, and the composition may really crystallise or unmix. VASP then calculated the cells in r²SCAN+rVV10 at one k-point, without spin. A cell counts as relaxed if no force is over 0.15 eV/Å. A learned potential proposes how the ions follow a strain or a field, and directions in which it slides are pinned. That can leave one cell's modulus a fifth too high. The moduli are Voigt's averages, an upper bound. Neighbours are counted within 0.4 Å of the sum of their covalent radii but not across four-membered rings, and their means are over the atoms. The mean bond length averages each kind of bond's median. The formation energy is from the elements' crystals and molecules, whose runs had their own cutoff and k-meshes, with no correction. The electrons' responses are plain r²SCAN's. The spectrum is of independent electrons on a finer mesh, with the empty bands raised by HSE06's shift. Tauc's line is fitted where α is 100,000 to 400,000 per cm. The index is at 1550 nm, from that spectrum alone. The index leaves out the defects' absorption, below the Tauc gap or under 0.25 eV in r²SCAN. A nearly gapless cell's index can be a fifth from the others'.", "check_against_measurements": {"summary": "Against measurements on chalcogenide films and glasses, this method's mean error, and its root-mean-square error in a change, were: density 3% low and 4% (32 cases, and 1 with no value); Young's modulus 14% low and 20% (32 cases); index 7% high and 11% (18 cases); dielectric constant κ 4% high and 24% (8 cases, and 2 with no value); Tauc gap 22% low and 29% (27 cases). Over amorphous materials of all sorts, they were 1% high and 2% for 50 bond lengths, and 1% high and 13% for 53 coordination numbers. Between like materials the Tauc gap did no better than predicting no change. There were too few cases to judge dielectric constant κ. No formation energy or thermal conductivity was compared.", "properties": {"density": {"bar": "met", "least_change_taken_as_resolved": "10%"}, "Young's modulus": {"bar": "missed, with an error in a change of 20%, against a bar of 13% and 44% for predicting no change", "least_change_taken_as_resolved": "22%"}, "refractive index": {"bar": "missed, with an error in a change of 11%, against a bar of 3.5% and 22% for predicting no change", "least_change_taken_as_resolved": "13%"}, "mean bond length": {"bar": "missed, with an error in a change of 2.7% among films, against a bar of 2% and 22% for predicting no change", "least_change_taken_as_resolved": "4%"}, "mean coordination number": {"bar": "missed, with an error in a change of 13% (15% among films), against a bar of 10% and 69% for predicting no change", "least_change_taken_as_resolved": "17%"}}, "failed": {"Tauc gap, between like materials": "an error in a change of 29%, against a bar of 9% and 24% for predicting no change"}}, "atoms_in_the_cell": {"Ge": 36, "Si": 31, "Te": 33}, "density_g_per_cm3": 4.715, "youngs_modulus_gpa": 48.387, "mean_coordination": 3.34, "mean_bond_length_angstrom": 2.52, "formation_energy_ev_per_atom": 0.102, "bulk_modulus_gpa": 35.884, "shear_modulus_gpa": 18.971, "failures": [], "structure_from_the_learned_potential": {"cubic_cell_side_angstrom": 13.932, "positions_angstrom": {"Ge": [[8.332, 4.879, 13.85], [11.301, 4.852, 11.313], [4.044, 10.702, 2.945], [11.351, 7.625, 8.503], [13.757, 2.272, 7.802], [9.527, 7.195, 0.322], [10.362, 6.394, 5.218], [13.054, 13.834, 8.544], [12.731, 3.344, 12.595], [8.914, 0.771, 9.042], [8.06, 1.89, 7.064], [5.715, 4.637, 13.694], [1.115, 12.137, 0.258], [0.482, 4.993, 13.539], [11.575, 13.332, 0.74], [5.815, 8.993, 2.884], [12.029, 9.962, 8.791], [3.949, 12.056, 6.452], [8.025, 5.585, 9.955], [11.6, 2.108, 0.574], [5.145, 12.634, 4.248], [6.966, 11.299, 10.462], [5.047, 7.981, 4.986], [2.851, 12.591, 11.946], [0.87, 5.856, 9.659], [5.962, 1.102, 5.935], [4.867, 0.061, 12.669], [0.45, 1.509, 11.792], [12.308, 9.684, 2.857], [8.241, 9.281, 3.474], [6.168, 5.151, 7.009], [1.832, 9.126, 7.675], [8.448, 9.338, 10.762], [6.925, 11.142, 0.701], [6.879, 12.576, 12.594], [8.247, 4.227, 7.918]], "Si": [[3.957, 10.212, 7.933], [7.901, 8.633, 7.298], [8.987, 4.187, 11.614], [0.415, 8.701, 1.943], [1.905, 5.915, 5.962], [2.846, 7.345, 4.367], [2.01, 9.405, 3.621], [12.167, 7.513, 6.192], [1.857, 2.376, 2.076], [12.428, 5.662, 9.302], [8.989, 7.64, 9.12], [13.546, 5.636, 5.757], [12.432, 4.273, 7.378], [8.081, 1.965, 11.048], [3.359, 3.887, 3.067], [10.224, 4.399, 6.512], [4.944, 0.611, 1.133], [0.926, 10.11, 5.617], [12.561, 9.613, 5.266], [5.544, 8.645, 7.271], [8.384, 7.628, 5.222], [8.54, 12.252, 8.895], [11.295, 10.962, 6.712], [10.105, 9.206, 1.85], [13.376, 5.185, 3.398], [2.38, 6.811, 8.039], [4.768, 6.699, 8.244], [0.762, 6.3, 1.738], [2.883, 3.867, 5.384], [8.934, 10.765, 7.041], [3.008, 6.096, 2.42]], "Te": [[7.028, 13.548, 2.114], [7.538, 8.37, 12.972], [1.328, 1.948, 5.616], [9.879, 11.154, 0.315], [2.296, 2.851, 13.55], [11.266, 1.588, 9.84], [4.152, 11.007, 0.383], [7.926, 11.591, 4.822], [9.659, 2.45, 5.068], [0.558, 9.611, 13.555], [5.59, 3.032, 2.057], [6.611, 5.848, 4.523], [11.456, 13.408, 6.321], [5.266, 13.609, 8.065], [11.608, 7.154, 12.642], [5.569, 2.333, 11.448], [4.563, 3.129, 7.132], [0.523, 10.135, 9.712], [10.431, 11.203, 10.537], [9.235, 2.943, 1.396], [13.268, 2.61, 2.731], [5.521, 6.154, 10.56], [4.399, 10.535, 10.447], [1.573, 3.374, 9.545], [2.9, 0.097, 2.635], [11.09, 5.996, 2.765], [1.804, 6.601, 11.935], [2.104, 0.198, 9.966], [13.09, 13.072, 12.488], [1.348, 12.535, 6.165], [8.954, 0.191, 12.61], [13.166, 12.229, 2.65], [4.895, 7.108, 1.038]]}}, "structure_relaxed_by_dft": {"cubic_cell_side_angstrom": 13.942, "positions_angstrom": {"Ge": [[8.413, 4.911, 13.895], [11.378, 4.717, 11.354], [3.81, 10.772, 2.948], [11.509, 7.618, 8.623], [13.823, 2.238, 7.88], [9.562, 7.185, 0.266], [10.419, 6.424, 5.274], [13.199, 13.864, 8.834], [12.986, 3.399, 12.658], [8.927, 0.729, 9.14], [8.161, 1.921, 7.13], [5.829, 4.666, 0.106], [0.532, 12.067, 0.463], [0.378, 5.353, 13.574], [11.265, 13.475, 0.784], [5.779, 9.205, 2.887], [12.107, 9.964, 9.104], [4.253, 11.754, 6.235], [8.144, 5.6, 9.944], [11.847, 2.175, 0.556], [4.272, 13.041, 3.985], [7.152, 11.179, 10.399], [5.055, 8.07, 4.986], [2.726, 12.733, 11.253], [0.95, 5.702, 9.79], [6.184, 1.104, 5.802], [4.818, 13.917, 12.125], [0.897, 1.716, 12.021], [12.176, 9.692, 3.042], [8.245, 9.217, 3.494], [6.207, 5.068, 6.974], [1.899, 9.07, 7.722], [8.74, 9.345, 10.769], [6.713, 11.001, 0.57], [6.852, 12.51, 12.451], [8.325, 4.269, 7.897]], "Si": [[4.048, 10.119, 7.944], [7.963, 8.661, 7.318], [9.034, 4.173, 11.646], [0.244, 8.715, 2.05], [1.959, 5.897, 6.011], [2.876, 7.364, 4.402], [1.912, 9.357, 3.633], [12.24, 7.527, 6.286], [1.961, 2.695, 1.92], [12.508, 5.584, 9.372], [9.125, 7.65, 9.1], [13.599, 5.645, 5.822], [12.498, 4.249, 7.427], [8.062, 1.986, 11.111], [3.51, 3.949, 3.125], [10.309, 4.379, 6.507], [4.375, 13.577, 0.545], [0.943, 10.051, 5.661], [12.546, 9.665, 5.447], [5.607, 8.546, 7.282], [8.397, 7.615, 5.272], [8.011, 12.43, 8.526], [11.356, 10.952, 7.024], [10.065, 9.092, 1.882], [13.41, 5.257, 3.458], [2.407, 6.736, 8.125], [4.806, 6.588, 8.246], [0.772, 6.407, 1.827], [2.915, 3.821, 5.417], [8.981, 10.815, 7.029], [3.059, 6.152, 2.45]], "Te": [[6.379, 13.37, 2.101], [7.586, 8.25, 12.817], [1.359, 1.893, 5.65], [9.57, 11.127, 0.513], [2.515, 3.561, 13.577], [11.233, 1.56, 10.003], [3.669, 11.084, 0.312], [8.362, 11.571, 4.674], [9.733, 2.422, 5.062], [13.907, 9.593, 13.66], [5.731, 3.074, 2.322], [6.599, 5.924, 4.494], [11.599, 13.391, 6.614], [5.626, 13.44, 7.949], [11.66, 7.066, 12.608], [5.533, 2.417, 11.397], [4.652, 2.98, 7.101], [0.68, 10.23, 9.75], [10.802, 10.926, 11.148], [9.462, 3.029, 1.407], [13.417, 2.757, 2.758], [5.609, 6.076, 10.555], [4.521, 10.469, 10.419], [1.727, 3.144, 9.665], [2.261, 0.232, 1.969], [11.135, 6.087, 2.792], [1.719, 6.935, 11.922], [2.486, 0.079, 9.043], [12.897, 13.292, 12.541], [1.645, 12.446, 5.921], [8.648, 0.375, 12.976], [12.84, 12.262, 2.813], [4.945, 7.279, 1.082]]}}, "run_times": ["melt and quench on a learned NEP in LAMMPS, and an anneal on PET-MAD-S 1.6, 6 runs (100 atoms): 1,114 to 1,478 s each on 4 vCPUs (AMD EPYC).", "r²SCAN+rVV10 relaxation in VASP, 6 runs (100 atoms): 344 to 634 s each on 16 vCPUs (AMD EPYC, Intel Xeon).", "r²SCAN response to a field in VASP, with no result, 2 runs: 51 to 75 s each on 16 vCPUs (AMD EPYC, Intel Xeon).", "r²SCAN+rVV10 elastic constants in VASP, 6 runs (100 atoms): 597 to 1,313 s each on 16 vCPUs (AMD EPYC, Intel Xeon).", "HSE06 levels in VASP, 4 runs (100 atoms): 93 to 219 s each on 16 vCPUs (AMD EPYC, Intel Xeon).", "r²SCAN optical spectrum in VASP, 4 runs (100 atoms): 392 to 756 s each on 16 vCPUs (AMD EPYC, Intel Xeon).", "r²SCAN response to a field in VASP, 2 runs (100 atoms): 1,953 to 2,596 s each on 16 vCPUs (AMD EPYC, Intel Xeon).", "r²SCAN+rVV10 force constants in VASP, 2 runs (100 atoms): 457 to 563 s each on 16 vCPUs (AMD EPYC, Intel Xeon)."]}